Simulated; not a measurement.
{"title": "On LiF(100), Al(C₂H₅)₃ hands one C₂H₅ to one Li atom, and leaves with one of the surface's halogen atoms", "sort": "barrier of a ligand exchange", "process": "A model of a step in thermal atomic layer etching. Materials and reagents are varied systematically, so this pair needn't be a known or workable etch.", "equation": "F* + Al(C₂H₅)₃ → C₂H₅* + AlF(C₂H₅)₂", "notation": "A star marks what is bound to the surface. Each gas is the one written molecule, though some would condense or form dimers, as those of Al and Ga do strongly.", "surface": "LiF(100). The reacting atom is one of the top Li atoms, chosen for its low coordination. It starts with 5 F as neighbours, of which no F is terminal. Only paths that hand the ligand to that atom were searched.", "series": [{"series": "On fluorides and fluorinated surfaces, Al(C₂H₅)₃ hands one C₂H₅ to a metal atom, and leaves with one of the surface's halogen atoms", "what_changes": "the surface", "here": "LiF(100)"}, {"series": "On LiF(100), AlL₃ hands one L to one Li atom, and leaves with one of the surface's halogen atoms", "what_changes": "the ligand L", "here": "C₂H₅"}], "method": {"slab": "The slab was cut from the crystal, at r²SCAN+rVV10's lattice, as a stoichiometric and nonpolar one whose ending the learned potential PET-MAD chose. Both its sides were relaxed in r²SCAN+rVV10 before its lowest atoms were held. For this record DFT relaxed all but the 60 held atoms of the slab's 150 (Li₇₅F₇₅), in a periodic cell of 11.58 by 11.58 Å at 118° (1.18 nm²) that is 25 Å high.", "dft": "Plane-wave PAW DFT, with a cutoff of 570 eV (around which the plane waves fade out), the Γ point alone, Gaussian smearing of 0.02 eV and a dipole correction. Each gas is one molecule in a box, at the same cutoff. Structures were converged on r²SCAN+rVV10's own forces, to 0.03 eV/Å unless a doubt says otherwise, by our optimiser, in which a learned potential only chooses the next point. Each energy is then a single point with a search for lower electronic states, magnetic ones included. The values in HSE06-D3(BJ), rev-vdW-DF2, RPBE and ωB97M-V are such single points on r²SCAN+rVV10's structures, and not those methods' own minima or saddles. RPBE has no dispersion term, so can put a state that dispersion binds, as it does a large adsorbed molecule, far too high.", "search": "Paths were searched with the potential PET-MAD (PET-MAD-S 1.6, learned from r²SCAN without spin), with D3(BJ) added. From 48 choices of reacting atoms it relaxed 160 poses with the bonds half made, tried to climb from 32 of them to saddles, and drove the bonds from 20 other starts, and found 23 paths, repeats included. The choices were of these sorts: Al goes to a bridging F of the same Li atom; Al goes to a bridging F that isn't bonded to that Li atom. One of the lowest paths was then tried in DFT. Each saddle has a negative curvature in DFT, and was followed down on both sides. A lower path, or another reaction altogether, may exist. Any barrier between the gas and the path's start wasn't searched for in DFT. Where a path's products lie above its saddle, it was ranked mostly by their energy in the potential. The potential also searched for deeper bound states, from about 30 starts in which the ligand had already passed. In r²SCAN+rVV10, none had a rise to the products over 0.1 eV above the path's largest.", "zero_point_terms": "They are harmonic, from the vibrations of 17 atoms at and around the reacting bonds, with all the others held. None is given for a value whose free molecule isn't wholly among those atoms.", "warnings": "The optimiser's points go through the program's interface for dynamics, which can warn of a trajectory's energy whenever the search jumps to an unrelated structure. A real change of electronic state at a given structure shows against its single point, and is then listed as a doubt."}, "known_errors": ["This sort missed our check against the temperatures at which chlorosilanes begin to exchange Cl for F on fluoride powders, which tests only an order. Over 14 cases, the path's highest point over the free reagent in r²SCAN+rVV10 put 16 of 22 like pairs (73%) in the measured order, where the mark was 75% and chance gives 50%. No other reagent or sort of surface was tested. Si(CH₃)₄, which doesn't react, lay above SiCl₄ on 5 of the 5 fluorides that have both values, where the mark was 5 of 6. No single step's measured barrier was found.", "A search with twice the effort and another seed led DFT to a highest saddle or a product over 0.1 eV lower in 8 of 28 repeated cases (by up to 1.19 eV), and to another sort of outcome in 3. On bare oxides alone, it found a lower one in 4 of 7. A finer k-mesh changed 14 cases' energies by 0.003 eV on average (0.4% of their mean size), and by at most 0.01.", "Molecules and crystals passed our check of the changes between like cases, against measured or tabulated enthalpies, which include the vibrations that these energies lack. r²SCAN+rVV10's mean errors, with their shares of the enthalpies' mean size, were 0.17 eV (5%) for 19 sublimations of halides, 0.10 eV (9%) for 13 gaseous dimers and adducts, 0.31 eV (33%) for 9 gas reactions that each exchange two to four F for Cl (half of it from InF₃ alone) and 0.33 eV (35%) for 4 reactions that form gaseous acetylacetonates. In the first two groups its values mostly lie above the enthalpies. On r²SCAN+rVV10's structures the four shares were 4, 8, 50 and 52% in HSE06-D3(BJ); 11, 10, 39 and 46% in rev-vdW-DF2; 43, 42, 41 and 53% in RPBE; 4, 5, 35 and 24% in ωB97M-V.", "Energies are electronic ones, extrapolated to no smearing, with no zero-point, thermal or entropy terms and no spin–orbit coupling. They hold for this slab and coverage, and the slab's size wasn't varied for this case."], "doubts": ["Some of these results are doubtful; see the notes after them."], "reacting_bonds": {"site_and_mechanism": "Al goes to a bridging F of the same Li atom", "bonds_to_form": ["C166–Li52", "Al151–F124"], "bonds_to_break": ["Al151–C166"], "bonds_free_to_break_or_stay": ["F124–Li52"]}, "outcome": "Two saddles were found on the path. The step's largest rise is from intermediate 1 to the products apart.", "values": [{"quantity": "barrier, for a part of the step"}, {"quantity": "saddle's energy from the gas, for a part of the step"}, {"quantity": "reverse barrier, for a part of the step"}, {"quantity": "largest rise", "definition": "Each method's own largest rise from one state to a later one, between the reactants and the products, among the states that it calculated. In r²SCAN+rVV10 it's from intermediate 1 to the products apart.", "eV": {"r²SCAN+rVV10": 2.83, "HSE06-D3(BJ)": 3.01, "rev-vdW-DF2": 2.59, "RPBE": 2.09, "ωB97M-V": 2.76}, "agreement": "The slab's 4 methods with dispersion span 0.42 eV, or 15% of r²SCAN+rVV10's value."}, {"quantity": "adsorption energy", "definition": "The energy of intermediate 1 less that of the reactants apart. It's negative where the gas binds. That state is a chemically bound adduct, with Al151–F124 formed. Only places near the reacting sites were searched.", "eV": {"r²SCAN+rVV10": -1.24, "HSE06-D3(BJ)": -1.51, "rev-vdW-DF2": -0.98, "RPBE": 0.06, "ωB97M-V": -1.18}, "agreement": "The slab's 4 methods with dispersion agree on the sign, and span 0.53 eV, or 43% of r²SCAN+rVV10's value. RPBE, without dispersion, has the opposite sign to r²SCAN+rVV10."}, {"quantity": "reaction energy", "definition": "The energy of the products apart less that of the reactants apart. It's negative where the step releases energy. The surface after was relaxed from this path's end, and may not be in its lowest form.", "eV": {"r²SCAN+rVV10": 1.6, "HSE06-D3(BJ)": 1.5, "rev-vdW-DF2": 1.61, "RPBE": 1.76, "ωB97M-V": 1.58}, "agreement": "The slab's 4 methods with dispersion agree on the sign, and span 0.11 eV, or 7% of r²SCAN+rVV10's value. RPBE, without dispersion, has the same sign as r²SCAN+rVV10."}, {"quantity": "reaction energy before anything leaves", "definition": "The energy of the path's end less that of the reactants apart.", "eV": {"r²SCAN+rVV10": 0.75, "HSE06-D3(BJ)": 0.53, "rev-vdW-DF2": 0.94, "RPBE": 1.87, "ωB97M-V": 0.78}, "agreement": "The slab's 4 methods with dispersion agree on the sign, and span 0.41 eV, or 55% of r²SCAN+rVV10's value. RPBE, without dispersion, has the same sign as r²SCAN+rVV10."}, {"quantity": "desorption energy of what leaves", "definition": "The energy of the products apart less that of the path's end. It includes the surface's relaxation afterwards, and no barrier to it was searched for.", "eV": {"r²SCAN+rVV10": 0.84, "HSE06-D3(BJ)": 0.97, "rev-vdW-DF2": 0.67, "RPBE": -0.11, "ωB97M-V": 0.8}, "agreement": "The slab's 4 methods with dispersion agree on the sign, and span 0.30 eV, or 36% of r²SCAN+rVV10's value. RPBE, without dispersion, has the opposite sign to r²SCAN+rVV10."}], "notes": ["Where two minima follow each other on the path, the saddle between them wasn't located. They can differ in conformation or in bonding.", "The potential also found a route to the products apart with no saddle, whose top it puts at +0.9 eV, so the gas may be able to leave without crossing this one.", "The bond Al151–F124 is already made at the path's start, so the reagent is chemically bound there, and any barrier to that bond's forming is unknown.", "No rate is given, since the barrier or the vibrations that were calculated don't support one."], "states": {"about": "All of these are r²SCAN+rVV10's, unless a key names another method. An atom's number is its place in the cell, and a bonded neighbour is any atom within about 1.3 times the sum of the covalent radii, which at a saddle can be a mere contact. Energies count from the surface before the step, with any arriving gas far away. An imaginary wavenumber is from DFT's curvature along a direction that the optimiser's model gave, so its size is a lower limit. Stiff vibrations are the harmonic ones above 1300 cm⁻¹, of the atoms around the reacting bonds alone. A slab's gap and edges are those of the whole thin slab at its k-points, surface states and underside included, so they aren't the material's own. Where a molecule has no bound empty level, its LUMO is a state of its box. The dipole is the whole cell's, and is positive where its positive end is on top.", "in_order": [{"state": "the surface before the step", "is": "a minimum", "lengths_Å": {"F124–Li52": 1.99}, "bonded_neighbours_Å": {"Li52": "F110 1.95, F129 1.99, F124 1.99, F122 1.99, F123 1.99", "F124": "Li46 1.98, Li53 1.99, Li52 1.99, Li74 1.99, Li51 2.00"}, "bader_charges_e": {"Li52": 0.92, "F124": -0.91}, "gap_eV": {"r²SCAN+rVV10": 7.77, "HSE06-D3(BJ)": 8.75}, "band_edges_from_the_vacuum_eV": {"r²SCAN+rVV10": {"highest_filled": -8.18, "lowest_empty": -0.41}, "HSE06-D3(BJ)": {"highest_filled": -9.27, "lowest_empty": -0.53}}, "dipole_e_Å": -0.02}, {"state": "the arriving gas", "is": "a molecule of AlC₆H₁₅", "lengths_Å": {"Al151–C166": 1.96}, "stiff_vibrations_per_cm": [1431, 2979, 3008], "bonded_neighbours_Å": {"Al151": "C166 1.96, C152 1.96, C159 1.96", "C166": "H169 1.10, H168 1.10, C167 1.53, Al151 1.96"}, "bader_charges_e": {"Al151": 2.32, "C166": -0.7}, "homo_lumo_gap_eV": {"r²SCAN+rVV10": 5.06, "HSE06-D3(BJ)": 5.73}}, {"state": "the path's start", "is": "a minimum", "energy_eV": -1.18, "lengths_Å": {"C166–Li52": 3.41, "Al151–F124": 1.89, "Al151–C166": 1.99, "F124–Li52": 2.2}, "other_bonds_since_the_reactants": "Li51–F124 parted"}, {"state": "intermediate 1", "is": "a minimum", "energy_eV": -1.24, "lengths_Å": {"C166–Li52": 3.92, "Al151–F124": 1.89, "Al151–C166": 1.99, "F124–Li52": 2.17}, "stiff_vibrations_per_cm": [1449, 2985, 3028], "bonded_neighbours_Å": {"Li52": "F129 1.91, F122 1.97, F110 1.98, F123 1.98, F124 2.17", "F124": "Al151 1.89, Li46 2.11, Li53 2.13, Li52 2.17, Li74 2.17", "Al151": "F124 1.89, C152 1.99, C166 1.99, C159 2.00", "C166": "H169 1.10, H168 1.10, C167 1.54, Al151 1.99, Li53 2.63"}, "bader_charges_e": {"Li52": 0.92, "F124": -0.95, "Al151": 2.41, "C166": -0.66}, "gap_eV": {"r²SCAN+rVV10": 4.52, "HSE06-D3(BJ)": 4.99}, "dipole_e_Å": -0.52, "other_bonds_since_the_reactants": "Li53–C166 formed, and Li51–F124 parted"}, {"state": "saddle 1", "is": "a saddle", "energy_eV": -0.11, "lengths_Å": {"C166–Li52": 2.98, "Al151–F124": 1.78, "Al151–C166": 2.01, "F124–Li52": 4.06}, "angles_deg": {"Al151–C166–Li52": 123, "F124–Li52–C166": 43, "C166–Al151–F124": 94, "Li52–F124–Al151": 89}, "imaginary_wavenumber_per_cm": 54, "stiff_vibrations_per_cm": [1460, 2860, 2957], "bonded_neighbours_Å": {"Li52": "F129 1.82, F122 1.95, F123 1.97, F110 2.00, H169 2.10", "F124": "Al151 1.78, Li46 1.78", "Al151": "F124 1.78, C159 1.99, C152 1.99, C166 2.01", "C166": "H168 1.10, H169 1.11, C167 1.53, Al151 2.01"}, "bader_charges_e": {"Li52": 0.91, "F124": -0.92, "Al151": 2.42, "C166": -0.54}, "gap_eV": {"r²SCAN+rVV10": 3.69, "HSE06-D3(BJ)": 4.16}, "dipole_e_Å": -0.9, "other_bonds_since_the_reactants": "Li52–H169 formed, and Li51–F124, Li53–F124 and Li74–F124 parted"}, {"state": "intermediate 2", "is": "a minimum", "energy_eV": -0.31, "lengths_Å": {"C166–Li52": 2.71, "Al151–F124": 1.75, "Al151–C166": 2.04, "F124–Li52": 5.24}, "other_bonds_since_the_reactants": "Li52–C167, Li52–H172 and Li53–H168 formed, and Li46–F107, Li51–F124, Li53–F124 and Li74–F124 parted"}, {"state": "saddle 2", "is": "a saddle", "energy_eV": 1.09, "lengths_Å": {"C166–Li52": 2.44, "Al151–F124": 1.7, "Al151–C166": 2.55, "F124–Li52": 5.37}, "angles_deg": {"Al151–C166–Li52": 173, "F124–Li52–C166": 17, "C166–Al151–F124": 93, "Li52–F124–Al151": 68}, "imaginary_wavenumber_per_cm": 237, "stiff_vibrations_per_cm": [1590, 2815, 2944], "bonded_neighbours_Å": {"Li52": "F129 1.89, F110 1.95, F122 1.95, F123 2.06, H169 2.04, C166 2.44", "F124": "Al151 1.70, Li46 1.93", "Al151": "F124 1.70, H168 1.89, C152 1.96, C159 1.96", "C166": "H169 1.10, H168 1.12, C167 1.56, Li74 2.38, Li52 2.44"}, "bader_charges_e": {"Li52": 0.91, "F124": -0.91, "Al151": 2.42, "C166": -0.54}, "gap_eV": {"r²SCAN+rVV10": 4.36, "HSE06-D3(BJ)": 4.81}, "dipole_e_Å": -0.32, "other_bonds_since_the_reactants": "Li52–H169, Li74–C166 and Al151–H168 formed, and Li46–F107, Li51–F124, Li53–F124 and Li74–F124 parted"}, {"state": "intermediate 3", "is": "a minimum", "energy_eV": -0.31, "lengths_Å": {"C166–Li52": 2.72, "Al151–F124": 1.75, "Al151–C166": 2.04, "F124–Li52": 5.25}, "stiff_vibrations_per_cm": [1471, 2819, 2994], "bonded_neighbours_Å": {"Li52": "F129 1.85, F123 1.97, F122 1.98, F110 2.01, H172 2.11, C167 2.57", "F124": "Al151 1.75, Li46 1.81", "Al151": "F124 1.75, C159 1.98, C152 1.98, C166 2.04", "C166": "H169 1.10, H168 1.11, C167 1.53, Al151 2.04, Li53 2.63"}, "bader_charges_e": {"Li52": 0.91, "F124": -0.92, "Al151": 2.43, "C166": -0.53}, "gap_eV": {"r²SCAN+rVV10": 3.74, "HSE06-D3(BJ)": 4.21}, "dipole_e_Å": -0.88, "other_bonds_since_the_reactants": "Li52–C167, Li52–H172, Li53–C166 and Li53–H169 formed, and Li46–F107, Li51–F124, Li53–F124 and Li74–F124 parted"}, {"state": "the path's end", "is": "a minimum", "energy_eV": 0.75, "lengths_Å": {"C166–Li52": 2.43, "Al151–F124": 1.69, "Al151–C166": 3.8, "F124–Li52": 6.23}, "stiff_vibrations_per_cm": [1486, 2916, 2948], "bonded_neighbours_Å": {"Li52": "F129 1.93, F110 1.97, F122 1.98, F123 2.02, H169 2.05, C166 2.43", "F124": "Al151 1.69, Li65 1.95", "Al151": "F124 1.69, C152 1.95, C159 1.95", "C166": "H169 1.10, H168 1.11, C167 1.54, Li74 2.38, Li52 2.43, Li46 2.44, Li53 2.49"}, "bader_charges_e": {"Li52": 0.91, "F124": -0.9, "Al151": 2.4, "C166": -0.52}, "gap_eV": {"r²SCAN+rVV10": 4.2, "HSE06-D3(BJ)": 4.59}, "dipole_e_Å": -0.02, "other_bonds_since_the_reactants": "Li46–C166, Li52–H169, Li53–C166, Li65–F124, Li74–C166 and Li74–C167 formed, and Li46–F124, Li51–F124, Li53–F124 and Li74–F124 parted"}, {"state": "the surface after the step", "is": "a minimum", "lengths_Å": {"C166–Li52": 2.38}, "stiff_vibrations_per_cm": [1509, 2897, 2924], "bonded_neighbours_Å": {"Li52": "F129 1.95, F110 1.97, F122 1.98, F123 2.05, H169 2.03, C166 2.38", "C166": "H169 1.11, H168 1.11, C167 1.55, Li74 2.31, Li52 2.38, Li46 2.38, Li53 2.41"}, "bader_charges_e": {"Li52": 0.91, "C166": -0.58}, "gap_eV": {"r²SCAN+rVV10": 4.02, "HSE06-D3(BJ)": 4.48}, "band_edges_from_the_vacuum_eV": {"r²SCAN+rVV10": {"highest_filled": -4.7, "lowest_empty": -0.68}, "HSE06-D3(BJ)": {"highest_filled": -5.27, "lowest_empty": -0.79}}, "dipole_e_Å": -0.19, "other_bonds_since_the_reactants": "Li46–C166, Li46–H168, Li52–H169, Li53–C166, Li74–C166 and Li74–C167 formed"}, {"state": "the leaving gas", "is": "a molecule of AlC₄H₁₀F", "lengths_Å": {"Al151–F124": 1.66}, "bonded_neighbours_Å": {"F124": "Al151 1.66", "Al151": "F124 1.66, C152 1.95, C159 1.95"}, "bader_charges_e": {"F124": -0.89, "Al151": 2.39}, "homo_lumo_gap_eV": {"r²SCAN+rVV10": 5.49, "HSE06-D3(BJ)": 6.04}}]}, "structures": {"about": "Positions in Å of the reacting groups and the atoms that hold them, with the vacuum along +z. The minima and saddles are r²SCAN+rVV10's. The slab is periodic in its plane, so two bonded atoms may be printed a cell apart.", "the path's start": "Li46 9.30 3.68 14.01; Li52 5.71 5.84 13.98; Li53 6.42 2.98 13.99; Li65 11.94 4.43 13.94; Li74 8.58 6.57 14.03; F110 5.82 5.77 12.01; F122 6.79 7.49 13.96; F123 4.79 4.10 13.97; F124 7.58 4.79 14.49; F129 4.07 6.83 13.96; Al151 7.89 4.82 16.36; C152 8.43 6.71 16.74; C153 9.90 7.08 16.96; H154 7.88 6.95 17.66; H155 7.98 7.40 16.02; H156 10.55 6.71 16.17; H157 10.28 6.64 17.88; H158 10.06 8.16 17.04; C159 9.23 3.38 16.71; C160 10.69 3.72 17.01; H161 9.19 2.58 15.96; H162 8.80 2.89 17.59; H163 10.77 4.32 17.93; H164 11.15 4.32 16.22; H165 11.31 2.83 17.16; C166 6.08 4.36 17.03; C167 5.07 5.52 17.10; H168 6.20 3.95 18.04; H169 5.64 3.53 16.46; H170 5.43 6.31 17.77; H171 4.08 5.22 17.46; H172 4.91 6.01 16.13", "saddle 1": "Li46 9.40 3.64 14.14; Li52 5.57 5.87 14.00; Li53 6.34 2.91 14.05; Li65 11.95 4.45 13.93; Li74 8.71 6.60 14.15; F110 5.82 5.77 12.02; F122 6.84 7.35 14.03; F123 4.73 4.10 13.89; F124 8.93 4.35 15.70; F129 4.04 6.85 13.98; Al151 8.09 4.29 17.26; C152 8.50 6.05 18.09; C153 8.70 7.14 17.03; H154 9.40 6.00 18.72; H155 7.70 6.36 18.78; H156 7.82 7.23 16.38; H157 9.56 6.90 16.38; H158 8.89 8.14 17.43; C159 8.68 2.61 18.13; C160 8.90 1.44 17.15; H161 7.95 2.30 18.89; H162 9.61 2.78 18.69; H163 9.67 1.69 16.42; H164 7.99 1.21 16.59; H165 9.21 0.51 17.65; C166 6.26 4.27 16.42; C167 5.12 5.10 17.00; H168 5.91 3.24 16.25; H169 6.54 4.67 15.42; H170 5.41 6.15 17.12; H171 4.84 4.74 17.99; H172 4.20 5.09 16.39", "saddle 2": "Li46 9.42 3.69 14.33; Li52 5.72 5.91 13.96; Li53 6.40 2.93 13.96; Li65 11.94 4.41 13.94; Li74 8.53 6.48 14.11; F110 5.82 5.77 12.02; F122 6.78 7.54 13.93; F123 4.77 4.08 13.96; F124 10.01 3.55 16.16; F129 4.07 6.83 13.99; Al151 9.11 4.44 17.29; C152 10.06 6.05 17.90; C153 10.83 6.91 16.89; H154 10.77 5.64 18.64; H155 9.38 6.67 18.49; H156 10.15 7.41 16.19; H157 11.53 6.31 16.31; H158 11.41 7.70 17.38; C159 8.14 3.28 18.54; C160 7.42 2.09 17.90; H161 7.44 3.86 19.15; H162 8.89 2.91 19.25; H163 8.09 1.50 17.27; H164 6.59 2.41 17.26; H165 7.00 1.40 18.64; C166 7.32 5.05 15.58; C167 6.98 6.20 16.58; H168 7.65 4.14 16.14; H169 6.33 4.59 15.39; H170 7.77 6.95 16.66; H171 6.76 5.86 17.60; H172 6.09 6.74 16.25", "the path's end": "Li46 9.26 3.72 13.93; Li52 5.76 5.84 13.98; Li53 6.42 2.99 13.97; Li65 11.94 4.43 14.18; Li74 8.52 6.50 13.95; F110 5.82 5.78 12.01; F122 6.81 7.52 13.98; F123 4.77 4.08 13.98; F124 11.67 4.43 16.11; F129 4.09 6.82 14.00; Al151 10.66 4.76 17.43; C152 11.06 6.50 18.20; C153 11.46 7.54 17.14; H154 11.88 6.38 18.92; H155 10.22 6.88 18.79; H156 10.63 7.77 16.47; H157 12.29 7.17 16.51; H158 11.79 8.48 17.58; C159 9.91 3.12 18.19; C160 9.83 1.93 17.23; H161 8.92 3.32 18.63; H162 10.54 2.86 19.05; H163 10.80 1.72 16.77; H164 9.12 2.11 16.42; H165 9.50 1.01 17.74; C166 7.53 4.80 15.28; C167 8.37 5.64 16.25; H168 7.74 3.75 15.54; H169 6.49 4.90 15.65; H170 9.44 5.60 15.95; H171 8.27 5.37 17.32; H172 8.15 6.71 16.21"}, "notes_on_the_results": {"doubts": ["Al151–C166 parted between intermediate 3 and the path's end, where no saddle was located, so the saddles given are those of other parts of the step."]}, "run_times": ["search for a molecule's low forms with the learned potential OrbMol-v2, 2 runs (16 to 22 atoms): 86 to 101 s each on 8 vCPUs (AMD EPYC).", "search for the step's paths with the learned potential PET-MAD and D3(BJ) (172 atoms): 3,196 s on 16 vCPUs (Intel Xeon).", "r²SCAN+rVV10 relaxation, with the learned potential PET-MAD choosing the steps, 12 runs (150 to 172 atoms): 24 to 161 s each on 16 vCPUs (AMD EPYC, Intel Xeon).", "r²SCAN+rVV10 single point, with a search for lower electronic states, 19 runs (150 to 172 atoms): 33 to 114 s each on 16 vCPUs (AMD EPYC, Intel Xeon, Intel Xeon 6975P-C).", "r²SCAN+rVV10 relaxation of a molecule in the DFT code, with the learned potential PET-MAD choosing the steps, 3 runs (16 to 22 atoms): 40 to 105 s each on 8 vCPUs (AMD EPYC, AMD EPYC 9755, Intel Xeon).", "r²SCAN+rVV10 single point of a molecule in the DFT code, with a search for lower electronic states, 5 runs (16 to 22 atoms): 48 to 114 s each on 8 vCPUs (AMD EPYC, AMD EPYC 9755, Intel Xeon).", "r²SCAN+rVV10 search for saddles and their ends in the DFT code, with the learned potential PET-MAD choosing the steps (172 atoms): 10,787 s on 16 vCPUs (Intel Xeon).", "rev-vdW-DF2 single point of a molecule in the DFT code, with a search for lower electronic states, 4 runs (16 to 22 atoms): 55 to 99 s each on 8 vCPUs (AMD EPYC, Intel Xeon).", "RPBE single point of a molecule in the DFT code, with a search for lower electronic states, 4 runs (16 to 22 atoms): 22 to 29 s each on 8 vCPUs (AMD EPYC, Intel Xeon).", "HSE06-D3(BJ) single point of a molecule in the DFT code, with a search for lower electronic states (22 atoms): 39 s on 16 vCPUs (AMD EPYC).", "ωB97M-V single point of a molecule in the DFT code, with a search for lower electronic states (22 atoms): 91 s on 16 vCPUs (AMD EPYC).", "HSE06-D3(BJ) single point of a molecule in the DFT code, with a search for lower electronic states (16 atoms): 125 s on 8 vCPUs (Intel Xeon).", "ωB97M-V single point of a molecule in the DFT code, with a search for lower electronic states (16 atoms): 188 s on 8 vCPUs (Intel Xeon).", "rev-vdW-DF2 single point, with a search for lower electronic states, 4 runs (150 to 172 atoms): 28 to 106 s each on 16 vCPUs (AMD EPYC, Intel Xeon).", "RPBE single point, with a search for lower electronic states, 4 runs (150 to 172 atoms): 17 to 42 s each on 16 vCPUs (AMD EPYC, Intel Xeon).", "HSE06-D3(BJ) single point, with a search for lower electronic states, 3 runs (150 to 172 atoms): 13 to 15 s each on one H100.", "ωB97M-V single point, with a search for lower electronic states, 3 runs (150 to 172 atoms): 19 to 25 s each on one H100.", "rev-vdW-DF2 single points on 5 structures in the DFT code, with a search for lower electronic states (172 atoms): 349 s on 16 vCPUs (AMD EPYC 9755).", "RPBE single points on 5 structures in the DFT code, with a search for lower electronic states (172 atoms): 132 s on 16 vCPUs (AMD EPYC).", "HSE06-D3(BJ) single points on 5 structures in the DFT code, with a search for lower electronic states (172 atoms): 67 s on one H100.", "ωB97M-V single points on 5 structures in the DFT code, with a search for lower electronic states (172 atoms): 129 s on one H100.", "r²SCAN+rVV10 force constants by finite differences in the DFT code, 7 runs (150 to 172 atoms): 354 to 1,158 s each on 16 vCPUs (AMD EPYC, AMD EPYC 9755, Intel Xeon 6975P-C).", "r²SCAN+rVV10 force constants by finite differences in the DFT code, 2 runs (16 to 22 atoms): 202 to 452 s each on 8 vCPUs (Intel Xeon).", "search for bound states with the learned potential PET-MAD and D3(BJ) (172 atoms): 374 s on 16 vCPUs (Intel Xeon).", "HSE06-D3(BJ) single point, with a search for lower electronic states (150 atoms): 21 s on one H200.", "ωB97M-V single point, with a search for lower electronic states (150 atoms): 25 s on one H200.", "search for low forms with the learned potential PET-MAD and D3(BJ) (156 atoms): 2,401 s on 16 vCPUs (AMD EPYC).", "r²SCAN+rVV10 relaxation of a molecule in the DFT code, with the learned potential OrbMol-v2 choosing the steps, 2 runs (16 to 22 atoms): 45 to 56 s each on 16 vCPUs (AMD EPYC).", "HSE06-D3(BJ) single point of a molecule in the DFT code, with a search for lower electronic states, 2 runs (16 to 22 atoms): 11 to 19 s each on one H200.", "ωB97M-V single point of a molecule in the DFT code, with a search for lower electronic states, 2 runs (16 to 22 atoms): 24 to 29 s each on one H200."]}